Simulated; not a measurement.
{"formula": "PbHfSi2O7", "space_group": "C2", "property": "band gap", "method": {"name": "HSE06, without phonons or spin–orbit coupling, but for the values that name the coupling", "program": "dft", "known_error": "In our tests on 56 compounds of Tl, Pb or Bi, HSE06 without spin–orbit coupling missed the measured gap by 0.5 eV on average, and was usually too wide."}, "notes": ["The change that spin–orbit coupling makes to the gap is from HSE06 made self-consistent with it.", "In our tests on 16 gaps under 4 eV, HSE06 with the coupling was 0.2 eV narrower than measured on average, and it can be 1 eV narrower in an ionic crystal.", "Coordinates of k are in the reciprocal axes of the conventional cell."], "structure": {"cell": {"a": 7.06, "b": 8.738, "c": 4.685, "beta": 100.12}, "sites": [["Pb", "2a", 0, 0, 0], ["Hf", "2a", 0, 0.6021, 0], ["Si", "4c", 0.2084, 0.2796, 0.4261], ["O", "2b", 0, 0.218, 0.5], ["O", "4c", 0.1389, 0.7838, 0.2732], ["O", "4c", 0.1717, 0.4399, 0.2458], ["O", "4c", 0.2152, 0.6482, 0.7727]], "relaxed_in": "r²SCAN", "starting_structure": "a calculated one from the Open Quantum Materials Database"}, "values": {"band_gap_eV": 4.94, "gap_type": "direct", "valence_top_at": "zone-boundary point k = (0, 0, 0.5)", "conduction_bottom_at": "zone-boundary point k = (0, 0, 0.5)", "least_direct_gap_eV": 4.94, "band_gap_with_spin_orbit_eV": 4.59, "least_direct_gap_with_spin_orbit_eV": 4.59}, "ground_state": {"method": "r²SCAN", "program": "dft", "energy_above_hull_meV_per_atom": 45, "band_gap_eV": 4.16, "band_gap_with_spin_orbit_eV": 3.81, "magnetic_order": "none"}, "run_times": {"this_property": ["HSE06 single point with band energies, 2 runs (11 atoms): 8 s (36 k-points, bands at 4 k-points) and 16 s (24 k-points, bands at 2 k-points) on 16 vCPUs.", "HSE06+SOC single point with band energies (11 atoms, 24 k-points, bands at 2 k-points): 2.2 min on 16 vCPUs (Intel Xeon).", "Together these used 42 vCPU-minutes."]}}